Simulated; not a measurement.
{"formula": "Cs2CaSnCl6", "space_group": "Fm-3m", "property": "effective masses", "method": {"name": "r²SCAN+rVV10 without spin–orbit coupling or phonons, as the bare bands' conductivity masses, averaged over each edge's carriers at 300 K", "program": "The DFT code and BoltzTraP2 26.3.1", "known_error": "In our tests against HSE06 with spin–orbit coupling, r²SCAN's mean masses were 8% off for the electrons of 12 semiconductors and 13% off for the holes of nine, which were mostly too light."}, "notes": ["The distance to the next band is the least at one k-point, among the states within 0.1 eV of the edge.", "Spin–orbit coupling on its heavy atoms can change the masses markedly.", "The remaining notes are on the crystal's structure and ground state.", "The gap of a halide in r²SCAN+rVV10 is typically 25 to 35% too narrow, by our tests.", "With spin–orbit coupling a gap in r²SCAN+rVV10 is usually too narrow, so it needn't be nearer the real one than the gap without."], "structure": {"cell": {"a": 10.92}, "sites": [["Cs", "8c", 0.25, 0.25, 0.25], ["Ca", "4a", 0, 0, 0], ["Sn", "4b", 0.5, 0.5, 0.5], ["Cl", "24e", 0.2455, 0, 0]], "relaxed_in": "r²SCAN+rVV10", "starting_structure": "a calculated one from the Materials Project"}, "values": {"electron_mass_mₑ": 0.74, "electron_density_of_states_mass_mₑ": 1.9, "effective_density_of_conduction_states_at_300_K_per_cm3": 6.4e+19, "conduction_bottom_at": "L", "distance_to_the_next_conduction_band_eV": 0.3, "hole_mass_mₑ": 1.4, "hole_density_of_states_mass_mₑ": 3.4, "effective_density_of_valence_states_at_300_K_per_cm3": 1.6e+20, "valence_top_at": "L", "distance_to_the_next_valence_band_eV": 1.65}, "ground_state": {"method": "r²SCAN+rVV10", "program": "dft", "energy_above_hull_meV_per_atom": 30, "magnetic_order": "none"}, "run_times": {"this_property": ["r²SCAN+rVV10 single point with band energies (10 atoms, 3×3×3 k-mesh, bands at 16 k-points): 16 s on 4 vCPUs (Intel Xeon).", "r²SCAN+rVV10 single point with band energies, 4 runs (10 atoms, 3×3×3 k-mesh): from 10 s (bands at 162 k-points) to 20 s (bands at 320 k-points) on 16 vCPUs, summing to 55 s.", "BoltzTraP2, band interpolation and Boltzmann transport (10 atoms, 4 bands, 232 irreducible k-points): 3 s on 4 vCPUs (AMD EPYC).", "Together these used 16 vCPU-minutes."]}}